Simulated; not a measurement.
{"material": "amorphous H₄₀C₃₅Si₂₅ at 1.573 g/cm³", "family": "covalent amorphous films", "design": {"base": "C", "second": "H", "second_percent": 40, "third": "Si", "third_percent": 25, "fourth": null, "fourth_percent": 0, "packing": 70}, "nominal_atomic_percent": {"C": 35.0, "H": 40.0, "Si": 25.0}, "method": "One cell of this glass, which learned potentials quenched from the melt and DFT then relaxed. One cell's values scatter about the glass's. Springs hindered gas molecules from forming while it was hot, and where there is Si they also hinder any O from bonding to C or H. The density is an input. So fast a quench leaves far more dangling bonds than a real film has, and the composition may really crystallise or unmix. VASP then calculated the cells in r²SCAN+rVV10 at one k-point, without spin. A cell counts as relaxed if no force is over 0.15 eV/Å. A learned potential proposes how the ions follow a strain or a field, and directions in which it slides are pinned. That can leave one cell's modulus a fifth too high. The moduli are Voigt's averages, an upper bound. Neighbours are counted within 0.4 Å of the sum of their covalent radii but not across four-membered rings, and their means are over the atoms other than hydrogen. The mean bond length averages each kind of bond's median, and leaves out bonds to hydrogen. The formation energy is from the elements' crystals and molecules, whose runs had their own cutoff and k-meshes, with no correction. The electrons' responses are plain r²SCAN's. The spectrum is of independent electrons on a finer mesh, with the empty bands raised by HSE06's shift. The index is at 633 nm, from ε∞ in a finite field, with that spectrum's dispersion. A defect's absorption can pull a cell's index below √ε∞.", "check_against_measurements": {"summary": "Against measurements on deposited films, at their measured densities, this method's mean error, and its root-mean-square error in a change, were: Young's modulus 15% high and 31% (9 cases, and 4 with no value); index 31% high and 76% (10 cases, and 7 with no value); dielectric constant κ 4% low and 23% (13 cases, and 1 with no value). Over amorphous materials of all sorts, they were 1% high and 2% for 50 bond lengths, and 1% high and 13% for 53 coordination numbers. The index did no better than predicting no change. No formation energy or thermal conductivity was compared.", "properties": {"Young's modulus": {"bar": "missed, with an error in a change of 31%, against a bar of 22% and 143% for predicting no change", "least_change_taken_as_resolved": "37%"}, "dielectric constant κ": {"bar": "missed, with an error in a change of 23%, against a bar of 15% and 40% for predicting no change", "least_change_taken_as_resolved": "27%"}, "mean bond length": {"bar": "missed, with an error in a change of 2.7% among films, against a bar of 2% and 22% for predicting no change", "least_change_taken_as_resolved": "4%"}, "mean coordination number": {"bar": "missed, with an error in a change of 13% (15% among films), against a bar of 10% and 69% for predicting no change", "least_change_taken_as_resolved": "17%"}}, "failed": {"refractive index": "an error in a change of 76%, against a bar of 3.5% and 18% for predicting no change"}}, "atoms_in_the_cell": {"C": 49, "H": 56, "Si": 35}, "density_g_per_cm3": 1.573, "youngs_modulus_gpa": 73.501, "mean_coordination": 3.929, "mean_bond_length_angstrom": 1.879, "formation_energy_ev_per_atom": -0.007, "pressure_gpa": -1.667, "bulk_modulus_gpa": 41.093, "shear_modulus_gpa": 30.577, "failures": [], "structure_from_the_learned_potential": {"cubic_cell_side_angstrom": 11.978, "positions_angstrom": {"C": [[0.596, 2.313, 11.964], [10.304, 6.96, 7.003], [1.355, 2.85, 2.946], [3.502, 2.554, 1.043], [3.193, 6.662, 5.428], [1.764, 9.868, 4.04], [1.321, 7.768, 7.853], [11.426, 11.916, 10.864], [1.512, 10.198, 9.53], [11.483, 7.299, 1.637], [8.875, 10.667, 9.53], [11.659, 9.788, 6.473], [1.991, 0.382, 2.219], [2.396, 5.542, 6.319], [7.072, 2.614, 7.036], [11.062, 5.507, 11.181], [3.809, 11.928, 10.52], [1.458, 7.504, 11.125], [10.735, 9.851, 3.454], [3.907, 3.768, 10.148], [11.034, 0.6, 2.009], [0.535, 0.479, 7.916], [2.453, 7.406, 2.548], [1.845, 0.65, 5.371], [0.237, 7.361, 4.614], [4.168, 7.524, 6.297], [7.92, 5.147, 5.552], [3.207, 4.523, 3.26], [10.739, 4.373, 1.943], [4.928, 4.189, 5.693], [2.71, 11.882, 11.559], [1.551, 5.038, 0.868], [2.637, 2.743, 7.708], [7.45, 8.058, 6.152], [3.331, 11.547, 7.614], [0.665, 10.076, 0.911], [1.273, 4.954, 9.356], [0.296, 5.908, 4.055], [4.153, 9.068, 8.921], [2.591, 10.392, 6.859], [5.844, 6.579, 3.888], [0.397, 0.376, 4.798], [1.055, 2.305, 10.506], [10.37, 2.158, 8.966], [11.145, 8.8, 10.58], [9.571, 10.337, 0.584], [6.56, 5.3, 8.274], [9.375, 6.713, 3.916], [2.093, 3.863, 3.781]], "H": [[7.219, 2.016, 6.134], [5.614, 7.065, 2.931], [8.731, 4.401, 5.441], [10.654, 2.882, 8.198], [2.463, 8.21, 1.819], [9.929, 3.661, 1.757], [10.624, 5.935, 7.232], [8.776, 11.068, 0.765], [10.065, 0.87, 2.44], [0.241, 3.773, 5.89], [11.581, 0.886, 5.351], [9.873, 2.697, 9.771], [7.627, 4.8, 2.708], [5.198, 9.139, 8.606], [10.59, 6.076, 10.378], [5.565, 9.246, 4.537], [10.61, 10.039, 6.676], [5.818, 6.092, 8.363], [3.106, 11.24, 0.366], [4.61, 6.872, 7.063], [10.826, 4.46, 10.972], [7.277, 7.971, 7.232], [3.416, 6.913, 2.466], [2.514, 7.595, 11.395], [0.269, 4.663, 9.031], [3.868, 0.9, 9.988], [8.981, 6.285, 0.878], [9.641, 1.476, 8.524], [9.829, 1.909, 11.948], [3.909, 4.478, 10.969], [4.456, 4.239, 9.336], [4.486, 2.898, 10.452], [4.779, 11.745, 10.984], [3.337, 10.01, 1.806], [8.305, 11.58, 9.71], [4.383, 5.212, 0.883], [9.127, 9.354, 0.768], [10.371, 8.045, 10.407], [6.283, 2.145, 7.631], [6.398, 4.613, 9.104], [9.933, 7.373, 7.948], [11.787, 0.813, 7.174], [3.398, 6.273, 8.689], [2.303, 1.488, 4.841], [9.293, 10.725, 8.523], [9.738, 10.173, 3.782], [7.543, 5.751, 8.43], [4.365, 11.715, 7.28], [4.182, 11.166, 4.749], [7.994, 2.585, 7.617], [7.816, 9.08, 6.002], [5.126, 3.265, 5.13], [4.5, 2.3, 0.68], [4.089, 8.363, 9.748], [8.181, 9.825, 9.555], [4.033, 1.782, 3.742]], "Si": [[1.06, 11.016, 11.182], [3.319, 10.69, 9.247], [2.006, 7.953, 4.259], [10.237, 10.448, 10.797], [3.359, 3.954, 6.662], [0.528, 1.097, 3.086], [8.852, 6.794, 5.775], [3.005, 1.838, 2.688], [10.42, 5.929, 0.893], [2.177, 1.052, 7.216], [3.091, 8.657, 7.406], [1.166, 4.683, 5.186], [0.5, 3.618, 1.389], [0.17, 8.401, 0.234], [0.96, 5.702, 11.103], [2.22, 3.336, 9.452], [4.344, 5.491, 4.417], [11.107, 1.188, 0.231], [0.852, 8.493, 9.63], [11.894, 1.182, 9.52], [7.598, 5.792, 3.814], [3.263, 4.387, 1.392], [11.886, 7.905, 6.49], [0.881, 10.64, 7.718], [5.763, 7.952, 5.232], [2.0, 10.509, 2.23], [11.008, 10.682, 1.758], [0.071, 10.449, 4.706], [2.036, 6.093, 8.102], [10.819, 7.947, 3.355], [10.585, 5.183, 3.678], [2.159, 1.36, 0.496], [1.022, 6.294, 2.205], [6.597, 4.377, 6.634], [2.755, 10.992, 5.131]]}}, "structure_relaxed_by_dft": {"cubic_cell_side_angstrom": 11.978, "positions_angstrom": {"C": [[0.627, 2.281, 11.947], [10.322, 6.933, 7.001], [1.376, 2.851, 2.945], [3.535, 2.544, 1.074], [3.197, 6.702, 5.432], [1.757, 9.879, 4.041], [1.326, 7.785, 7.863], [11.405, 11.92, 10.85], [1.511, 10.22, 9.539], [11.488, 7.29, 1.642], [8.864, 10.635, 9.531], [11.657, 9.781, 6.482], [1.983, 0.387, 2.238], [2.416, 5.576, 6.336], [7.058, 2.615, 7.015], [11.063, 5.505, 11.178], [3.81, 11.964, 10.516], [1.475, 7.509, 11.131], [10.744, 9.851, 3.453], [3.882, 3.788, 10.145], [11.033, 0.594, 2.003], [0.527, 0.49, 7.91], [2.461, 7.415, 2.543], [1.842, 0.661, 5.365], [0.238, 7.36, 4.617], [4.183, 7.549, 6.308], [7.91, 5.14, 5.544], [3.213, 4.528, 3.269], [10.75, 4.334, 1.942], [4.927, 4.219, 5.683], [2.714, 11.889, 11.571], [1.555, 5.032, 0.866], [2.639, 2.759, 7.695], [7.475, 8.037, 6.167], [3.343, 11.556, 7.61], [0.672, 10.081, 0.912], [1.28, 4.973, 9.366], [0.302, 5.886, 4.058], [4.149, 9.076, 8.943], [2.585, 10.393, 6.863], [5.85, 6.602, 3.894], [0.389, 0.389, 4.808], [1.001, 2.309, 10.454], [10.288, 2.114, 8.914], [11.166, 8.792, 10.582], [9.578, 10.311, 0.581], [6.576, 5.292, 8.284], [9.392, 6.714, 3.919], [2.106, 3.87, 3.807]], "H": [[7.209, 2.03, 6.101], [5.612, 7.105, 2.946], [8.692, 4.366, 5.422], [10.571, 2.848, 8.148], [2.473, 8.209, 1.798], [9.946, 3.608, 1.774], [10.648, 5.896, 7.198], [8.777, 11.038, 0.774], [10.054, 0.852, 2.434], [0.235, 3.815, 5.942], [11.567, 0.896, 5.366], [9.752, 2.638, 9.709], [7.611, 4.812, 2.688], [5.199, 9.129, 8.625], [10.601, 6.065, 10.36], [5.619, 9.265, 4.547], [10.599, 10.022, 6.669], [5.909, 6.153, 8.377], [3.124, 11.229, 0.362], [4.618, 6.866, 7.059], [10.864, 4.443, 10.973], [7.306, 7.91, 7.248], [3.416, 6.902, 2.451], [2.54, 7.55, 11.393], [0.269, 4.694, 9.035], [3.826, 0.944, 9.986], [8.975, 6.276, 0.897], [9.597, 1.401, 8.449], [9.833, 1.943, 11.94], [3.87, 4.43, 11.026], [4.359, 4.375, 9.356], [4.528, 2.931, 10.347], [4.793, 11.837, 10.982], [3.351, 10.012, 1.83], [8.275, 11.538, 9.724], [4.394, 5.215, 0.896], [9.157, 9.313, 0.762], [10.387, 8.035, 10.425], [6.263, 2.132, 7.596], [6.337, 4.604, 9.099], [9.955, 7.319, 7.964], [11.791, 0.823, 7.15], [3.404, 6.326, 8.718], [2.29, 1.522, 4.858], [9.266, 10.71, 8.514], [9.734, 10.174, 3.756], [7.598, 5.65, 8.461], [4.374, 11.727, 7.257], [4.182, 11.158, 4.749], [7.979, 2.575, 7.602], [7.848, 9.066, 6.058], [5.132, 3.298, 5.111], [4.51, 2.29, 0.648], [4.064, 8.362, 9.765], [8.185, 9.775, 9.562], [4.03, 1.786, 3.8]], "Si": [[1.055, 11.041, 11.184], [3.331, 10.711, 9.253], [2.005, 7.97, 4.253], [10.238, 10.437, 10.789], [3.371, 3.974, 6.662], [0.512, 1.105, 3.097], [8.87, 6.774, 5.775], [3.018, 1.836, 2.718], [10.42, 5.916, 0.888], [2.184, 1.054, 7.221], [3.092, 8.666, 7.424], [1.185, 4.7, 5.215], [0.511, 3.6, 1.381], [0.191, 8.399, 0.242], [0.962, 5.709, 11.107], [2.194, 3.341, 9.444], [4.338, 5.522, 4.418], [11.1, 1.193, 0.224], [0.874, 8.504, 9.635], [11.829, 1.188, 9.489], [7.591, 5.801, 3.802], [3.27, 4.377, 1.397], [11.9, 7.895, 6.494], [0.873, 10.653, 7.722], [5.783, 7.967, 5.251], [2.002, 10.509, 2.233], [11.015, 10.677, 1.753], [0.066, 10.459, 4.72], [2.045, 6.118, 8.125], [10.84, 7.949, 3.369], [10.583, 5.185, 3.658], [2.174, 1.358, 0.529], [1.037, 6.292, 2.204], [6.587, 4.383, 6.633], [2.753, 11.001, 5.138]]}}, "run_times": ["melt and quenches on learned NEPs in LAMMPS, and an anneal on PET-MAD-S 1.6, 6 runs (140 atoms): 8,193 to 10,286 s each on 4 vCPUs (AMD EPYC).", "r²SCAN+rVV10 relaxation in VASP, 4 runs (140 atoms): 886 to 3,411 s each on 16 vCPUs (AMD EPYC).", "r²SCAN response to a field in VASP, 2 runs (140 atoms): 1,684 to 2,050 s each on 16 vCPUs (AMD EPYC).", "r²SCAN response to a field in VASP (again, by damped steps, as the Born charges had missed their sum rule), 2 runs (140 atoms): 3,123 to 6,695 s each on 16 vCPUs (AMD EPYC).", "r²SCAN+rVV10 force constants in VASP, 2 runs (140 atoms): 896 to 1,249 s each on 16 vCPUs (AMD EPYC).", "r²SCAN+rVV10 elastic constants in VASP, 4 runs (140 atoms): 1,181 to 3,726 s each on 16 vCPUs (AMD EPYC, Intel Xeon).", "HSE06 levels in VASP, 2 runs (140 atoms): 107 to 134 s each on 16 vCPUs (AMD EPYC, Intel Xeon).", "r²SCAN optical spectrum in VASP, 2 runs (140 atoms): 611 to 669 s each on 16 vCPUs (AMD EPYC)."]}